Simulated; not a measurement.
{"material": "amorphous SiO₂/largely crystalline HfO₂ with an oxide layer of 50% Mo and 50% Yb", "family": "dipole layers between amorphous silica and largely crystalline hafnia", "design": {"dopant": "Yb", "codopant": "Mo", "share": 50}, "added_cations_1e14_per_cm2": {"Mo": 3.63, "Yb": 3.63}, "method": "Learned potentials made this structure. NEP89 quenched the two films, and PET-MAD relaxed them, and then, with every mass set to 25 u, melted the middle of the stack at 5000 K, held it at 3200 K for 4.5 ps, cooled it to 1400 K in 9 ps and then to 100 K, and relaxed it. r²SCAN in VASP at 420 eV (PAW, Γ point, dipole correction) then relaxed it for up to 12 steps, towards 0.12 eV/Å. Atoms tagged 0 stayed where the potentials put them, and those tagged 2 moved as one body. A threshold shift is the vacuum step of a blank, which is the same stack with a layer of HfO₂, less this stack's. The learned potential is poor for open 4f shells, so it melted Lu in place of Yb, and only the DFT relaxation tells the two apart. There Yb is trivalent, with its 4f electrons held in the core, so their levels are left out of the gap. Our DFT code has no PAW file of Eu, Gd or Yb with 4f in the core, so VASP calculated these cells. The undoped ones are our DFT code's.", "check_against_measurements": "This method missed its check: for six elements, differences between mean shifts were 0.32 V off, where 0.25 was allowed and predicting no change gives 0.44. That supports a large change's direction, and not its size. The other quantities are unchecked. No measured shift was compared for Mo. No measured shift was compared for Yb.", "limits": "There is no silicon channel, gate metal or fixed charge, and the layer was put at the interface by hand. The potentials have no explicit long-range electrostatics. PET-MAD's energies favour large dipoles more than r²SCAN's do, so it probably exaggerates differences between layers. The slab's free faces can set its gap. The melt's height is fixed by an assumed volume for each oxide, which the added thickness mostly repeats.", "note": "This is one small glass. Its step scatters from glass to glass by 0.6 to 1.2 V, depending on the layer, so only the mean of many is a prediction. A state's shares are of its weight inside VASP's PAW spheres, and another division would give other shares.", "zero_of_the_shifts": "The blank only adds HfO₂ to HfO₂, which should shift nothing, yet its vacuum step lies 0.26 ± 0.05 V from that of the stack with no layer, for an unknown cause. So the zero of these shifts is unsure by about that much, and those from the blank were mostly more negative than the measured ones. This layer's mean shift is negative from the blank and positive from the stack with no layer, so the calculation doesn't show which way it moves a threshold.", "threshold_shift_of_all_cells_V": {"mean": -0.118, "standard_error": 0.078, "cells": 128, "mean_from_the_stack_with_no_layer": 0.147}, "r2SCAN": {"vacuum_step_hafnia_less_silica_eV": -2.164, "slab_gap_eV": 2.391, "highest_filled_state_shares": {"Si": 0.0, "O": 0.85, "Hf": 0.0, "Mo": 0.0, "Yb": 0.14}, "lowest_empty_state_shares": {"Si": 0.0, "O": 0.23, "Hf": 0.02, "Mo": 0.72, "Yb": 0.03}, "threshold_shift_V": 0.47, "largest_force_left_eV_per_angstrom": 0.11, "dopants": {"Mo": {"effective_coordination_number": 3.88, "oxygen_bond_angstrom": 1.794, "share_of_its_oxygens_on_Si": 0.12, "share_of_its_oxygens_on_Hf": 0.47}, "Yb": {"effective_coordination_number": 5.21, "oxygen_bond_angstrom": 2.196, "share_of_its_oxygens_on_Si": 0.38, "share_of_its_oxygens_on_Hf": 0.48}}, "Si_O_Si_bridges": 43, "oxygens_on_one_Si": 10, "O_O_bonds": 0}, "structure_from_the_learned_potentials": {"cell_angstrom": [10.5, 10.5, 30.0], "elements": "Si O O O O O Si O O O O O Si Si O Si O O O Si O O O Si O Si Si Si O O Si Si O Si Si Si O O O Si Si O Si O O Si O O O O O Si O Si O O O O Si O Si O Si O O O O O O O O O O O O O O O Hf Hf O O O O O Hf Hf Hf Hf O O O O O O O Hf O Hf Hf O Hf O Hf Hf O O O O O Hf O O O O O O Hf O O O Hf O O Hf Hf O Hf O O Hf O Hf Hf O Hf O O O O O O Hf Hf Mo Yb Yb O O Mo Yb Mo O Mo O O O O O O O O O O O Yb O O O O", "tags": "11011111001111111000010010000111011000100000100000101010101000101110011111122212122121211121221121222221222111211212211212111112221221221112221111111111111111111111111111", "positions_angstrom": [[9.521, 1.157, 11.77], [6.39, 8.583, 14.821], [5.498, 1.942, 7.817], [5.811, 8.243, 11.984], [8.194, 1.996, 12.369], [3.783, 7.477, 10.177], [2.519, 6.713, 9.487], [6.759, 3.7, 19.188], [8.62, 5.064, 6.717], [3.021, 6.167, 8.023], [3.051, 1.3, 12.368], [7.027, 3.44, 10.543], [4.93, 8.519, 10.595], [6.752, 2.573, 11.887], [1.611, 3.408, 11.758], [4.907, 4.639, 13.474], [6.54, 5.928, 11.123], [2.45, 4.68, 5.814], [6.457, 4.384, 8.046], [3.416, 8.642, 6.278], [3.221, 0.674, 7.457], [8.273, 5.627, 9.267], [1.993, 8.897, 7.074], [6.089, 3.212, 6.994], [1.059, 5.522, 20.493], [8.752, 9.887, 7.339], [2.376, 6.126, 6.508], [6.188, 8.374, 7.829], [5.011, 3.895, 5.991], [3.827, 1.732, 9.93], [2.051, 4.95, 12.023], [4.19, 0.944, 11.294], [9.232, 0.253, 6.039], [7.748, 4.923, 10.639], [7.026, 9.444, 15.97], [0.744, 7.982, 7.6], [3.233, 3.182, 7.809], [9.786, 8.64, 7.511], [1.194, 7.618, 9.135], [7.53, 5.58, 7.833], [8.826, 3.444, 6.618], [0.48, 1.343, 7.657], [0.002, 1.269, 6.097], [3.533, 9.895, 5.247], [2.089, 5.586, 10.527], [3.462, 3.5, 6.21], [7.404, 2.807, 6.147], [4.726, 8.61, 7.211], [8.807, 0.345, 8.658], [3.287, 2.171, 5.303], [5.722, 6.037, 13.596], [3.953, 1.818, 8.358], [9.03, 10.145, 11.869], [2.821, 0.724, 5.85], [1.021, 5.681, 13.009], [9.991, 2.781, 5.69], [5.748, 1.268, 11.711], [9.069, 2.975, 8.16], [6.542, 6.822, 12.461], [6.768, 6.92, 7.411], [9.789, 1.638, 8.717], [0.836, 6.633, 6.67], [1.724, 2.172, 12.781], [7.237, 9.408, 7.165], [4.162, 9.883, 10.933], [10.04, 1.753, 10.311], [0.321, 1.363, 12.744], [3.229, 7.18, 5.597], [1.272, 0.677, 5.336], [8.887, 4.861, 11.738], [5.938, 3.5, 12.942], [6.05, 8.614, 9.425], [3.726, 0.119, 14.883], [9.036, 5.523, 21.104], [9.144, 1.855, 21.059], [10.162, 5.424, 24.703], [2.105, 5.43, 24.742], [7.673, 3.682, 22.934], [2.678, 1.897, 19.382], [0.957, 0.175, 24.323], [3.1, 9.238, 17.156], [10.2, 3.674, 22.746], [2.106, 8.924, 24.743], [6.277, 3.345, 16.621], [4.907, 5.436, 24.684], [0.071, 0.157, 20.58], [3.538, 8.929, 23.208], [0.125, 3.637, 20.584], [1.614, 2.924, 16.168], [3.806, 9.023, 21.063], [4.908, 1.936, 24.686], [1.175, 1.888, 20.907], [10.199, 7.176, 22.747], [4.948, 7.181, 22.726], [3.853, 1.984, 21.039], [6.409, 1.973, 20.932], [8.79, 5.432, 23.23], [3.674, 7.261, 19.14], [8.79, 1.932, 23.23], [0.958, 7.177, 24.325], [7.675, 7.184, 22.935], [6.198, 0.184, 24.318], [4.907, 8.933, 24.682], [2.81, 9.094, 19.284], [0.959, 3.676, 24.325], [2.419, 0.176, 22.925], [4.947, 3.679, 22.73], [3.318, 1.805, 17.062], [9.262, 7.212, 18.979], [3.827, 5.352, 20.999], [6.2, 3.683, 24.318], [9.217, 3.719, 19.224], [4.094, 0.228, 19.076], [7.347, 5.434, 24.747], [6.307, 8.926, 20.864], [2.422, 3.679, 22.928], [10.162, 8.932, 24.702], [7.758, 8.944, 19.393], [5.236, 5.754, 17.292], [2.109, 1.925, 24.742], [6.705, 7.173, 19.189], [6.2, 7.184, 24.315], [6.33, 5.448, 20.933], [8.296, 4.137, 14.796], [5.146, 7.143, 20.597], [7.789, 5.416, 19.482], [4.169, 3.603, 18.866], [3.539, 1.929, 23.211], [7.35, 1.935, 24.753], [7.671, 0.185, 22.936], [5.257, 3.715, 20.636], [7.347, 8.935, 24.748], [3.538, 5.431, 23.21], [5.354, 0.23, 20.668], [2.419, 7.179, 22.923], [8.789, 8.935, 23.229], [9.086, 8.917, 21.038], [1.457, 3.431, 18.953], [4.46, 4.241, 14.975], [4.946, 0.182, 22.729], [10.167, 1.926, 24.699], [10.198, 0.172, 22.743], [10.412, 7.129, 20.724], [7.9, 1.99, 19.452], [8.532, 3.822, 16.492], [2.638, 5.312, 18.985], [7.571, 9.441, 13.173], [10.318, 3.912, 16.394], [8.019, 7.303, 12.961], [3.991, 0.137, 16.531], [9.507, 5.69, 13.478], [10.058, 7.23, 17.145], [2.819, 4.448, 16.898], [4.753, 4.214, 16.828], [1.938, 2.751, 14.277], [1.537, 0.24, 19.098], [5.809, 10.381, 16.669], [9.669, 6.756, 15.51], [9.298, 0.18, 19.023], [8.161, 10.347, 15.146], [8.197, 5.372, 17.351], [7.921, 8.891, 17.249], [6.814, 0.237, 19.178], [8.402, 2.122, 17.242], [0.956, 6.353, 17.681], [9.546, 0.251, 16.821], [3.605, 4.877, 12.563], [1.116, 8.69, 20.399], [0.183, 8.839, 17.01], [0.735, 1.262, 16.469]]}, "structure_after_r2SCAN": {"cell_angstrom": [10.5, 10.5, 30.0], "elements": "Si O O O O O Si O O O O O Si Si O Si O O O Si O O O Si O Si Si Si O O Si Si O Si Si Si O O O Si Si O Si O O Si O O O O O Si O Si O O O O Si O Si O Si O O O O O O O O O O O O O O O Hf Hf O O O O O Hf Hf Hf Hf O O O O O O O Hf O Hf Hf O Hf O Hf Hf O O O O O Hf O O O O O O Hf O O O Hf O O Hf Hf O Hf O O Hf O Hf Hf O Hf O O O O O O Hf Hf Mo Yb Yb O O Mo Yb Mo O Mo O O O O O O O O O O O Yb O O O O", "tags": "11011111001111111000010010000111011000100000100000101010101000101110011111122212122121211121221121222221222111211212211212111112221221221112221111111111111111111111111111", "positions_angstrom": [[9.64, 1.135, 11.763], [6.569, 8.742, 14.81], [5.498, 1.942, 7.817], [5.835, 8.233, 11.976], [8.247, 1.874, 12.359], [3.791, 7.51, 10.166], [2.537, 6.727, 9.478], [7.086, 3.947, 19.091], [8.62, 5.064, 6.717], [3.021, 6.167, 8.023], [3.125, 1.302, 12.388], [7.175, 3.433, 10.541], [4.95, 8.523, 10.597], [6.853, 2.562, 11.866], [1.727, 3.423, 11.751], [5.051, 4.636, 13.464], [6.623, 5.914, 11.148], [2.45, 4.68, 5.814], [6.457, 4.384, 8.046], [3.416, 8.642, 6.278], [3.221, 0.674, 7.457], [8.305, 5.642, 9.252], [1.993, 8.897, 7.074], [6.089, 3.212, 6.994], [1.371, 5.757, 20.38], [8.752, 9.887, 7.339], [2.376, 6.126, 6.508], [6.188, 8.374, 7.829], [5.011, 3.895, 5.991], [3.841, 1.728, 9.931], [2.196, 4.955, 12.006], [4.24, 0.96, 11.289], [9.232, 0.253, 6.039], [7.848, 4.937, 10.64], [7.245, 9.625, 15.925], [0.744, 7.982, 7.6], [3.233, 3.182, 7.809], [9.786, 8.64, 7.511], [1.195, 7.612, 9.141], [7.53, 5.58, 7.833], [8.826, 3.444, 6.618], [0.48, 1.343, 7.657], [0.002, 1.269, 6.097], [3.533, 9.895, 5.247], [2.178, 5.582, 10.519], [3.462, 3.5, 6.21], [7.404, 2.807, 6.147], [4.726, 8.61, 7.211], [8.807, 0.345, 8.658], [3.287, 2.171, 5.303], [5.846, 6.049, 13.613], [3.953, 1.818, 8.358], [9.24, 10.093, 11.855], [2.821, 0.724, 5.85], [1.198, 5.719, 13.001], [9.991, 2.781, 5.69], [5.803, 1.298, 11.671], [9.069, 2.975, 8.16], [6.623, 6.852, 12.454], [6.768, 6.92, 7.411], [9.789, 1.638, 8.717], [0.836, 6.633, 6.67], [1.822, 2.204, 12.789], [7.237, 9.408, 7.165], [4.216, 9.897, 10.954], [10.09, 1.75, 10.306], [0.408, 1.412, 12.756], [3.229, 7.18, 5.597], [1.272, 0.677, 5.336], [9.003, 4.912, 11.729], [6.098, 3.509, 12.939], [6.068, 8.617, 9.427], [3.993, 0.318, 14.844], [9.37, 5.755, 21.015], [9.478, 2.078, 20.951], [10.531, 5.659, 24.589], [2.474, 5.665, 24.628], [8.042, 3.917, 22.82], [2.98, 2.114, 19.31], [1.326, 0.409, 24.209], [3.318, 9.445, 17.107], [10.568, 3.909, 22.632], [2.475, 9.158, 24.628], [6.64, 3.689, 16.53], [5.276, 5.671, 24.57], [0.381, 0.386, 20.479], [3.906, 9.164, 23.094], [0.451, 3.872, 20.477], [1.87, 3.124, 16.148], [4.145, 9.262, 20.97], [5.277, 2.17, 24.572], [1.49, 2.127, 20.814], [10.568, 7.411, 22.632], [5.317, 7.416, 22.611], [4.189, 2.22, 20.936], [6.732, 2.213, 20.818], [9.159, 5.667, 23.116], [3.982, 7.492, 19.071], [9.158, 2.167, 23.116], [1.326, 7.412, 24.21], [8.044, 7.419, 22.82], [6.567, 0.419, 24.204], [5.276, 9.168, 24.568], [3.114, 9.312, 19.218], [1.328, 3.91, 24.211], [2.788, 0.411, 22.81], [5.316, 3.914, 22.615], [3.595, 2.028, 17.025], [9.534, 7.455, 18.939], [4.168, 5.574, 20.893], [6.568, 3.918, 24.203], [9.527, 3.952, 19.143], [4.401, 0.444, 18.979], [7.716, 5.668, 24.633], [6.627, 9.151, 20.759], [2.79, 3.914, 22.813], [10.531, 9.167, 24.588], [8.068, 9.162, 19.319], [5.422, 5.995, 17.116], [2.478, 2.16, 24.628], [6.994, 7.388, 19.096], [6.568, 7.418, 24.2], [6.662, 5.678, 20.838], [8.56, 4.345, 14.722], [5.47, 7.367, 20.492], [8.118, 5.658, 19.404], [4.494, 3.833, 18.766], [3.907, 2.163, 23.096], [7.718, 2.17, 24.638], [8.04, 0.42, 22.822], [5.596, 3.95, 20.533], [7.716, 9.17, 24.634], [3.906, 5.666, 23.096], [5.68, 0.459, 20.555], [2.788, 7.414, 22.809], [9.158, 9.169, 23.114], [9.414, 9.156, 20.954], [1.783, 3.66, 18.876], [4.62, 4.173, 14.955], [5.315, 0.417, 22.615], [10.536, 2.16, 24.584], [10.566, 0.407, 22.629], [10.73, 7.358, 20.619], [8.218, 2.218, 19.359], [8.765, 4.053, 16.427], [2.929, 5.568, 18.876], [7.66, 9.555, 13.096], [10.56, 4.063, 16.327], [8.089, 7.403, 12.905], [4.239, 0.338, 16.5], [9.679, 5.873, 13.39], [10.265, 7.395, 17.048], [3.07, 4.676, 16.838], [5.008, 4.4, 16.791], [2.059, 2.81, 14.267], [1.864, 0.458, 19.068], [6.058, 10.58, 16.636], [9.954, 6.976, 15.376], [9.606, 0.389, 18.93], [8.356, 10.508, 15.066], [8.584, 5.675, 17.285], [8.165, 9.091, 17.191], [7.137, 0.464, 19.109], [8.67, 2.332, 17.184], [1.177, 6.545, 17.614], [9.786, 0.451, 16.728], [3.752, 4.859, 12.544], [1.436, 8.903, 20.317], [0.376, 9.022, 16.957], [0.998, 1.492, 16.576]]}, "run_times": ["melt and quench of 2 cells with the learned potential PET-MAD, 64 runs (170 atoms): 2,215 to 4,688 s each on 4 vCPUs (AMD EPYC, Intel Xeon).", "r²SCAN relaxation in VASP, 128 runs (170 atoms): 1,305 to 7,396 s each on 16 vCPUs (AMD EPYC, Intel Xeon).", "HSE06 single point in VASP, 4 runs (170 atoms): 1,923 to 3,424 s each on 16 vCPUs (AMD EPYC, Intel Xeon)."]}